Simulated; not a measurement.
{"formula": "CuAg2Zn9", "space_group": "P-1", "property": "orbital make-up of the electronic states", "method": {"name": "r²SCAN, with Löwdin's projections of the states", "program": "our DFT code", "known_error": "In our tests on 61 crystals, our DFT code and VASP agreed within 0.05 eV on a centre and 1 point on a share nine times in ten, but another choice of orbitals often changes a share by 10 to 60% of itself, and typically moves a centre by 0.1 eV, or by 0.3 for an early metal's d and 0.7 for a metal's p."}, "notes": ["Our DFT code projects the states on free atoms' orbitals, made orthogonal by Löwdin's method, and our own script averages over energy, so counts and shares are approximate.", "A shell's centre is the mean energy of the middle 80% of its filled states, over all its element's atoms, and its marks are the means around their 10% and 90% points. Its count includes its share of the bonds, so a formally empty shell has one too.", "In our tests against measurement (in arXiv:1505.05245 and arXiv:2007.11150), r²SCAN put the d states of Zn and Cd 1.6 to 3.2 eV too high.", "Energies are from the Fermi level, and states are counted down to −12 eV, or −17 for Zn 3d. A shell may have gaps between its marks, so its centre is a mean and needn't be a level. Weight in a distant band can pull a mark far out, and the centre too.", "Densities of states are of both spins, and are converged to about 5%, except beside narrow peaks and in dips. Those at the Fermi level are averaged over about 0.1 eV, so beside a steep edge they take in its tail."], "caution": "Some of these results are doubtful; see the notes after them.", "values": {"filled_shells": {"Cu 3d": {"electrons_per_atom": 9.8, "centre_eV": -3.43, "lower_mark_eV": -4.5, "upper_mark_eV": -2.8}, "Ag 4d": {"electrons_per_atom": 9.9, "centre_eV": -5.41, "lower_mark_eV": -6.7, "upper_mark_eV": -4.3}, "Zn 3d": {"electrons_per_atom": 10.0, "centre_eV": -7.86, "lower_mark_eV": -8.5, "upper_mark_eV": -7.2}}, "states_at_the_fermi_level_per_eV_per_atom": 0.21, "mean_states_per_eV_per_atom_in_ranges_from_the_fermi_level": {"−1.5 to 0 eV": 0.27, "−0.3 to 0 eV": 0.22, "0 to 0.3 eV": 0.21, "0 to 1.5 eV": 0.23}, "shares_at_the_fermi_level_percent": {"Ag 4d": 2, "Cu 3d": 2, "Zn 3d": 2, "the rest": 94}, "states_at_the_fermi_level_per_eV_per_atom_of_its_element": {"Cu 3d": 0.052, "Ag 4d": 0.029, "Zn 3d": 0.005}}, "structure": {"cell": {"a": 4.362, "b": 6.548, "c": 6.814, "alpha": 96.88, "beta": 104.08, "gamma": 105.43}, "sites": [["Cu", "1a", 0, 0, 0], ["Ag", "2i", 0.3172, 0.4127, 0.2108], ["Zn", "1g", 0, 0.5, 0.5], ["Zn", "2i", 0.0847, 0.2993, 0.7906], ["Zn", "2i", 0.1339, 0.9011, 0.6702], ["Zn", "2i", 0.3938, 0.7877, 0.028], ["Zn", "2i", 0.5151, 0.7984, 0.4648]], "relaxed_in": "r²SCAN", "starting_structure": "a calculated one from the Alexandria database"}, "ground_state": {"method": "r²SCAN", "program": "our DFT code", "energy_above_hull_meV_per_atom": 63, "magnetic_order": "none"}, "notes_on_the_results": {"notes": ["Within 1.5 eV of the Fermi level the density of states, per eV and atom and averaged over about 0.1 eV, is highest (0.31) at the lower end of that range. Within 1.5 eV of the Fermi level it is lowest (0.21) at +0.20 eV.", "The rest of the states lies in shells that aren't named, such as most elements' outer s, or in no orbital, as between the atoms. At the Fermi level it is so large that the named shells are a poor description. Most metals' empty p shells aren't projected on, so their neighbours' counts and shares take in part of that weight."]}, "run_times": {"this_property": ["Our DFT code, r²SCAN single point with density of states (12 atoms, 324 k-points, 1,760-point k-mesh for the density of states): 1.9 min on 16 vCPUs (Intel Xeon)."]}}